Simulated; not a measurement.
{"formula": "Mg2AgZn2", "space_group": "C2/c", "property": "Bader charges", "method": {"name": "r²SCAN, with Bader's analysis of the density", "program": "our DFT code", "known_error": "In our tests on over 100 crystals, our DFT code's and VASP's mean charges of an element differed by 0.01 e in the median, and by about 0.3 e at most, in perchlorates, where our DFT code's match a calculation with all the electrons."}, "notes": ["A Bader charge is not an oxidation state: in a salt it's usually smaller, and in an alloy it also counts how the atoms share the space.", "Our own script averages the atoms' charges, and gives any maximum of the density on a bond between two like atoms of a non-metal or metalloid to those atoms.", "Electrons between the atoms, as in an electride, count as an atom's unless the density has a maximum there."], "structure": {"cell": {"a": 9.28, "b": 5.352, "c": 7.449, "beta": 109.18}, "sites": [["Mg", "8f", 0.1674, 0.1296, 0.1415], ["Ag", "4e", 0, 0.7404, 0.25], ["Zn", "8f", 0.1199, 0.3565, 0.4775]], "relaxed_in": "r²SCAN", "starting_structure": "a calculated one from the Alexandria database"}, "values": {"mean_charges_e": {"Mg": 1.53, "Ag": -1.42, "Zn": -0.82}, "mean_basin_volumes_Å3": {"Mg": 6.7, "Ag": 28.3, "Zn": 22.8}}, "ground_state": {"method": "r²SCAN", "program": "our DFT code", "energy_above_hull_meV_per_atom": 74, "magnetic_order": "none"}, "run_times": {"this_property": ["Our DFT code, r²SCAN single point with Bader charges (10 atoms, 486 k-points): 18 s on 16 vCPUs (AMD EPYC)."]}}